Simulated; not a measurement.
{"formula": "ZnTiSb2O6", "space_group": "Pm", "property": "refractive index and optical absorption", "method": {"name": "r²SCAN by independent particles, moved to HSE06's gap, without excitons, local fields, phonons or spin–orbit coupling", "program": "dft", "known_error": "In our tests on 54 crystals with direct gaps over 1.2 eV, it missed the refractive index measured below the gap by 3% on average, while Abbe numbers were about a quarter too high, and absorption near the edge was often only half the measured."}, "notes": ["If p, d or f levels of Sb form a band edge, spin–orbit coupling mixes them, which can brighten a weak or forbidden transition, though not one that parity forbids, and can shrink the spread between polarisations.", "The onsets share the error of HSE06's gap. In our tests on 25 oxides of early transition metals to which it gave 2 to 4 eV, HSE06 missed the measured gap, mostly an edge of absorption, by 0.4 eV on average, and was usually too wide.", "Coordinates of k are in the reciprocal axes of the conventional cell.", "The remaining notes are on the crystal's structure and ground state.", "The gap in r²SCAN is typically 20 to 30% too narrow, by our tests."], "caution": "Some of these results are doubtful; see the notes after them.", "structure": {"cell": {"a": 4.679, "b": 5.447, "c": 5.498, "beta": 94.56}, "sites": [["Zn", "1a", 0, 0, 0], ["Ti", "1b", 0.0207, 0.5, 0.4679], ["Sb", "1a", 0.4331, 0, 0.6009], ["Sb", "1b", 0.4233, 0.5, 0.0648], ["O", "1a", 0.5918, 0, 0.9419], ["O", "1b", 0.6389, 0.5, 0.4183], ["O", "2c", 0.1377, 0.2478, 0.6974], ["O", "2c", 0.147, 0.2734, 0.2149]], "relaxed_in": "r²SCAN", "starting_structure": "a calculated one from the Alexandria database"}, "values": {"refractive_index_at_long_wavelengths": 2.15, "electronic_permittivity": 4.64, "refractive_index_at_589_nm": 2.23, "refractive_index_at_589_nm_by_polarisation": {"at 39° from a": 2.13, "along b": 2.26, "at 43° from c": 2.29}, "birefringence_at_long_wavelengths": 0.139, "birefringence_at_589_nm": 0.163, "abbe_number": 21, "onset_of_direct_absorption_at_1_per_μm_eV": 4.17, "onset_above_band_gap_eV": 0.24, "onset_of_direct_absorption_at_10_per_μm_eV": 4.32, "direct_absorption_at_589_nm_per_μm": 0, "efficiency_of_an_ideal_solar_cell_0.5_μm_thick_by_direct_absorption_percent": 0.0}, "ground_state": {"method": "r²SCAN", "program": "dft", "energy_above_hull_meV_per_atom": 81, "magnetic_order": "none"}, "notes_on_the_results": {"notes": ["Every transition is moved up by 0.98 eV, which makes the least direct gap 4.15 eV, as in HSE06. The band gap in HSE06 is 3.92 eV, and without phonons nothing is absorbed between the two.", "The transition across r²SCAN's least direct gap, at the zone-boundary point k = (0, 0.5, 0), is weak: its Kane energy 2|p|²/m is 0.22 eV, as a mean over polarisations. The first transition at that point whose mean Kane energy is 1 eV or more lies 1.57 eV higher.", "Some polarisation reaches 1 per μm at 4.15 eV, and at 4.29 eV all of them do, a spread of 0.14 eV. The first polarisation lies along b and the last at 22° from c, 90° apart.", "Up to 11 eV, the mean ε₂, smoothed by 0.1 eV, has peaks of 2.9 at 4.5 eV, 6.3 at 5.9 eV, 7.1 at 7.1 eV and 6.4 at 8.2 eV.", "Spin–orbit coupling, which is left out, narrows the least direct gap by 0.06 eV, and may move the onsets by as much."]}, "run_times": {"this_property": ["HSE06 single point with band energies (10 atoms, 60 k-points, bands at 9 k-points): 19 s on 16 vCPUs (AMD EPYC).", "r²SCAN single point with independent-particle optics (10 atoms, 120 k-points, 60-point k-mesh for the optics, 81 bands, k·p interpolation between the k-points): 38 s on 4 vCPUs (AMD EPYC).", "r²SCAN single point with independent-particle optics (10 atoms, 120 k-points, 1 k-point for the optics, 22 empty bands): 23 s on 4 vCPUs (AMD EPYC).", "Together these used 9.1 vCPU-minutes."]}}